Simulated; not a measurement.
{"what": "The least recoil energy that knocks Si off a surface, as in sputtering and in the ion step of plasma atomic layer etching", "surface": "a rearranged form of amorphous Si₃N₄ with F and NH", "kick": "It's given to the Si atom, along the outward normal.", "series": "Other records change the material, its ending, the modifier, its coverage, the kicked atoms or the angle.", "method": "Born–Oppenheimer molecular dynamics in plane-wave PAW DFT, with r²SCAN in VASP, a cutoff of 400 eV and no dipole correction. It has Γ alone, Gaussian smearing of 0.08 eV, whose free energy it follows, and the PAW files F, H, N and Si.", "search": "The kicked atoms are given one common velocity, and the rest start still, at 0 K. Velocity Verlet moves them on VASP's forces, with no thermostat and a time step that keeps each move under about 0.1 Å. As bonds stretch, the electrons are solved again from spin-polarised starts, and a lower state is taken. A trial near the threshold then goes back to about where that state became the lower. The energy that it still gains is added to the outward motion of the kicked atoms and their ligands. A trial ends once the leading atom has turned back, or has come clear, with whatever it carries, by 2.5 Å more than the covalent radii's sum and at least 4 Å, or by 0.8 Å less once it's over the whole slab and pulled by under 0.2 eV/Å. One that does neither in 1.6 ps or 700 steps, or that nears the slab's next image, counts as not leaving. One that is clear counts as leaving if it has energy to spare. That is its kinetic energy along the normal, less the binding that remains and the numerical drift of the total energy, of which a hot molecule, or one with atoms that weren't kicked, is charged only its rise's share. The binding comes from the slab and the fragment calculated apart, each neutral and as it stands. Kicks are tried until one that takes it off and one that doesn't lie within 6%. That assumes that a stronger kick never does less, which can fail where the atom runs into others or can take them with it. Where that seemed likely, a weaker kick was tried too.", "limits": "This is one site and one direction, and counts only the first flight. What leaves is taken to be neutral, and the electrons stay in their lowest state that was found. Their total spin is free to change, which a real flight may be too quick for, and would then cost more. There are no vibrations, which would spread the threshold, and no spin–orbit coupling, which would lower it for a heavy open-shell atom. It isn't the ion energy at which sputtering begins, since an ion passes on only part of its energy, and that has to be turned outwards.", "check_against_measurements": "Three thresholds in r²SCAN were checked against electron-beam damage. A threshold's largest part is the energy to free an atom, which was checked by 24 elements' cohesive energies, without zero-point or spin–orbit terms. In r²SCAN those are a mean of 0.36 eV (6%) off, and the differences between elements 0.51 eV (25%), of which 94% have the right sign. The three thresholds meet the marks that were set beforehand, and those differences miss theirs, of 20%. Neither check has a surface of this sort, so it's unchecked.", "slab": "F₅H₁₈N₄₁Si₃₁, over 116 Å². The slab was cut from a glass that learned NEP potentials quenched from the melt, and that r²SCAN+rVV10 relaxed to zero stress. Its lower part is held, and the cut bonds there are capped with H. The learned PET-MAD-S 1.6 annealed both the glass and the slab's top, and r²SCAN+rVV10 then chose among several forms. This is one patch of 1.2 nm² of one glass, whose sites differ from each other and from other patches'. Its top has tetrahedra that share an edge, which may be unusually reactive. All that, and any count in its name, describes the surface as it was first made. A further search with nothing added, on learned potentials and then in DFT, found a rearranged form, which is the start here. Its energy against the first, in eV a cell, is -0.44 in r²SCAN+rVV10, -0.82 in RPBE and -0.46 in rev-vdW-DF2. Back bonds broken: 2 Si–N. New ones: 2 Si–N. Pairs of tetrahedra that share an edge, which may be unusually reactive: 6, against 5 at first. A real surface needn't have this form. Its lattice is r²SCAN+rVV10's, from our DFT code. Its free atoms were relaxed in r²SCAN in VASP, to a largest force of 0.03 eV/Å.", "threshold_in_r²SCAN": {"eV": 18.0, "between_eV": [17.48, 18.44], "found": "as the middle of those two kicks, to within 2.7%", "the_Si_leaves_just_above_it_as": "Si", "ratio_to_the_frozen_removal_energy": 1.21}, "the_kicked_atoms": {"about": "In r²SCAN, before the kick. Bonds are judged by distance, up to 1.25 times the covalent radii's sum, but none is counted between a compound's cations, and only one for an H on a non-metal. Bader's charges scatter by about 0.1 e between like atoms.", "kicked_mass_Da": 28.1, "depth_of_the_Si_under_the_highest_atom_Å": 1.73, "bonds_to_the_rest_Å": {"Si–N": [1.69, 1.72, 1.73, 1.8]}, "in_the_way": "Going straight, a kicked Si would pass 1.32 Å from N 76. They're 1.69 Å apart at rest, and their covalent radii sum to 1.82. So it probably has to squeeze past, and the threshold may not be a measure of its bonds alone.", "Bader_charges_e": {"the_kicked_Si": 3.04, "mean_of_the_atoms_that_hold_it": {"N": -2.21}}, "the_slab's_gap_on_these_k_points_eV": 4.46}, "frozen_removal_energy": {"about": "The energy to take the kicked atoms far away with every atom frozen, theirs and the slab's, as single points on the r²SCAN structure. The slab and the free atoms are each neutral, and each the lowest that a few starting spins led to. The other methods start from r²SCAN's electronic states, and only rVV10 has long-range dispersion. Nothing relaxes, so it's more than a desorption energy.", "eV": {"r²SCAN": 14.87, "r²SCAN+rVV10": 15.03, "PBEsol": 15.59, "RPBE": 13.86, "HSE06": 15.31}, "the_methods": "agree that it costs energy", "spread_eV": 1.74, "spread_%_of_r²SCAN's": 11.7, "moments_in_r²SCAN_μB": {"free Si": 2, "the slab that is left": 0.0}}, "trials_in_r²SCAN": [{"kick_eV": 17.48, "outcome": "the Si turned back", "after_fs": 111, "steps_calculated": 108, "highest_rise_Å": 3.96, "gained_by_changes_of_spin_state_eV": 0.1, "drift_of_the_total_energy_%_of_the_kick": 0.7}, {"kick_eV": 18.44, "outcome": "Si leaves", "after_fs": 101, "steps_calculated": 80, "highest_rise_Å": 4.7, "kinetic_energy_along_the_normal_eV": 0.44, "binding_that_remains_eV": 0.22, "spare_eV": 0.15, "gained_by_changes_of_spin_state_eV": 0.08, "drift_of_the_total_energy_%_of_the_kick": 0.4}, {"kick_eV": 19.45, "outcome": "Si leaves", "after_fs": 91, "steps_calculated": 75, "highest_rise_Å": 5.09, "kinetic_energy_along_the_normal_eV": 1.42, "binding_that_remains_eV": 0.19, "spare_eV": 1.13, "gained_by_changes_of_spin_state_eV": 0.1, "drift_of_the_total_energy_%_of_the_kick": 0.5}, {"kick_eV": 21.12, "outcome": "Si leaves", "after_fs": 76, "steps_calculated": 67, "highest_rise_Å": 5.19, "kinetic_energy_along_the_normal_eV": 3.25, "binding_that_remains_eV": 0.33, "spare_eV": 2.82, "gained_by_changes_of_spin_state_eV": 0.15, "drift_of_the_total_energy_%_of_the_kick": 0.5}], "the_slowest_flight_that_left": {"about": "In r²SCAN, after the kick of 18.44 eV. The rise, the kinetic energy and the pull are along the normal, for the centre of mass of the kicked atoms with any ligands that hung on them, less any that have broken away. Their moment is that within the PAW spheres, which hold only part of it.", "columns": ["fs", "rise_Å", "kinetic_energy_eV", "the_cell's_potential_energy_eV", "pull_back_eV_per_Å", "moment_μB"], "rows": [[4.94, 0.54, 14.72, 3.31, 11.61, 0.0], [10.74, 1.06, 10.08, 5.21, 2.8, 0.23], [17.17, 1.58, 8.9, 7.19, 2.97, 0.18], [22.92, 2.01, 7.65, 8.77, 3.18, 0.01], [30.52, 2.53, 5.59, 10.67, 4.57, 0.03], [39.32, 3.01, 3.52, 12.21, 3.68, 0.22], [51.32, 3.52, 1.96, 13.54, 2.59, 0.33], [67.82, 4.03, 0.98, 14.55, 1.44, 0.42], [90.32, 4.52, 0.5, 15.2, 0.47, 0.52]], "hardest_pull_eV_per_Å": 11.62, "at_a_rise_of_Å": 0.62, "as_Si_comes_clear": {"angle_from_the_normal_deg": 51, "kinetic_energy_of_its_sideways_motion_eV": 0.69, "kinetic_energy_of_the_slab_eV": 2.03, "largest_move_of_an_atom_of_the_slab_Å": 1.16}}, "least_energy_of_a_particle_that_could_give_the_kick": {"about": "By the kinematics of one elastic head-on collision, from the r²SCAN threshold. They hold only for one direct hit from behind the atom, as by an electron that has crossed a thin foil, and aren't thresholds for a plasma's ions.", "an_ion_eV": {"He": 41.1, "Ne": 18.5, "Ar": 18.5, "Kr": 23.9, "Xe": 30.9}, "an_electron_keV": 193.0}, "tests_of_the_method": {"The frozen removal energy in r²SCAN on a shifted 2×2 mesh": {"eV": 14.9, "difference_eV": 0.04, "difference_%": 0.2}}, "structure": {"about": "In Å, with atoms counted from 0.", "cell": [[10.728, 0.0, 0.0], [0.593, 10.854, 0.0], [0.0, 0.0, 22.8]], "symbols": ["Si", "N", "Si", "N", "N", "N", "N", "Si", "N", "Si", "Si", "N", "N", "Si", "N", "Si", "N", "Si", "Si", "Si", "N", "N", "Si", "N", "N", "N", "H", "H", "H", "H", "H", "H", "H", "H", "H", "H", "H", "H", "H", "N", "Si", "Si", "N", "Si", "N", "Si", "N", "N", "Si", "N", "N", "N", "Si", "Si", "Si", "N", "N", "Si", "Si", "N", "N", "Si", "Si", "N", "N", "Si", "Si", "Si", "Si", "Si", "Si", "N", "N", "Si", "N", "Si", "N", "F", "N", "H", "H", "H", "N", "F", "N", "N", "H", "F", "N", "N", "N", "N", "H", "F", "F"], "positions": [[1.007, 4.578, 2.898], [3.734, 6.919, 3.282], [5.192, 1.868, 3.478], [8.811, 6.255, 3.483], [3.711, 2.662, 3.536], [5.474, 0.144, 3.553], [0.959, 6.191, 3.706], [7.428, 7.49, 3.714], [8.138, 0.096, 3.828], [2.231, 7.385, 3.867], [4.791, 5.75, 3.882], [10.335, 8.554, 4.019], [1.193, 3.546, 4.276], [10.277, 6.88, 4.401], [3.258, 10.443, 4.433], [10.619, 2.415, 4.501], [6.178, 6.616, 4.522], [6.696, 0.455, 4.708], [2.89, 3.427, 4.774], [9.291, 9.658, 4.783], [6.376, 2.136, 4.84], [7.897, 8.588, 4.904], [8.696, 4.95, 4.914], [9.094, 3.269, 4.985], [3.942, 4.813, 5.137], [2.371, 7.853, 5.543], [3.997, 7.335, 2.398], [3.483, 2.948, 2.589], [6.258, 10.457, 2.727], [11.187, 8.916, 3.608], [8.732, 0.884, 3.606], [2.967, 10.382, 3.474], [10.494, 4.26, 2.169], [2.188, 4.547, 2.0], [5.754, 2.33, 2.18], [6.981, 8.052, 2.418], [1.956, 8.568, 3.009], [5.228, 4.858, 2.786], [10.335, 1.802, 3.178], [0.471, 1.088, 5.584], [2.186, 0.792, 5.6], [3.488, 9.245, 5.632], [9.809, 5.95, 5.786], [7.534, 2.997, 5.776], [7.279, 4.711, 5.921], [6.72, 8.973, 6.111], [5.028, 8.714, 6.089], [3.063, 2.231, 6.02], [6.451, 6.215, 6.22], [9.618, 10.393, 6.395], [7.043, 10.666, 6.293], [3.148, 10.496, 6.812], [3.994, 5.047, 6.857], [10.546, 0.07, 6.986], [1.995, 7.044, 7.154], [7.113, 7.624, 7.156], [5.048, 6.295, 7.248], [8.36, 11.25, 7.225], [10.04, 5.643, 7.433], [8.13, 2.118, 7.155], [11.121, 6.911, 7.828], [3.68, 2.354, 7.679], [4.783, 7.985, 7.711], [4.678, 3.696, 7.633], [9.007, 8.366, 9.135], [10.639, 8.289, 8.742], [4.006, 10.586, 8.269], [9.54, 2.649, 8.104], [5.592, -0.049, 9.167], [1.484, 4.181, 8.351], [7.865, 7.233, 8.642], [8.639, 5.75, 8.422], [7.265, 0.086, 8.844], [2.056, 9.204, 9.054], [2.749, 10.729, 9.439], [1.239, 1.351, 9.294], [0.968, 8.465, 10.111], [0.752, 1.801, 10.737], [3.084, 8.009, 8.186], [8.076, -1.555, 9.375], [1.154, 7.737, 10.788], [7.759, 0.582, 9.587], [4.487, 1.046, 8.392], [8.885, 3.002, 9.536], [2.212, 2.626, 8.605], [10.583, 4.013, 7.751], [5.235, 3.91, 8.454], [6.75, 7.067, 9.779], [2.374, 5.309, 7.335], [11.539, 9.507, 7.887], [-0.217, 1.243, 8.307], [4.653, -1.443, 8.687], [8.631, 5.103, 9.207], [1.379, 4.849, 9.804], [5.548, 0.139, 10.749]], "held_atoms": [0, 1, 2, 3, 4, 5, 6, 7, 8, 9, 10, 11, 12, 13, 14, 15, 16, 17, 18, 19, 20, 21, 22, 23, 24, 25, 26, 27, 28, 29, 30, 31, 32, 33, 34, 35, 36, 37, 38], "kicked_atoms": [73], "direction_of_the_kick": [0, 0, 1], "moves_of_over_0.2_Å_by_the_end_of_the_trial_at_18.44_eV": {"N 46": [-0.06, 0.18, 0.18], "N 51": [-0.66, -0.04, 0.03], "Si 52": [0.04, -0.22, 0.1], "Si 53": [0.3, -0.06, 0.09], "N 60": [0.1, 0.14, 0.17], "Si 61": [-0.21, -0.28, 0.13], "N 63": [-0.1, -0.29, 0.12], "Si 65": [0.14, 0.01, 0.45], "Si 66": [-0.7, -0.86, 0.32], "Si 68": [-0.39, -0.24, 0.01], "N 72": [-0.32, -0.07, -0.12], "Si 73": [1.01, 1.62, 4.7], "N 74": [-0.33, -0.01, 0.33], "Si 75": [-0.18, 0.03, 0.25], "N 76": [-0.21, 0.0, 0.54], "F 77": [-0.26, 0.34, 0.13], "H 79": [0.12, -0.05, 0.42], "H 80": [0.59, 0.81, 0.07], "H 81": [-0.36, -0.22, -0.01], "N 82": [-0.52, -0.5, -0.01], "N 84": [-0.06, -0.01, 0.21], "H 86": [-0.07, -0.3, 0.11], "F 87": [0.18, 0.08, 0.08], "N 89": [-0.26, 0.25, 0.56], "N 91": [-0.27, -0.38, 0.36]}}, "run_times": ["r²SCAN relaxation in VASP (95 atoms): 390 s on 16 vCPUs (AMD EPYC).", "single point in VASP (r²SCAN), 7 runs (94 to 95 atoms): 114 to 961 s each on 16 vCPUs (AMD EPYC, Intel Xeon).", "single points of a free atom or molecule in VASP, in several spin states (r²SCAN) (1 atoms): 33 s on 16 vCPUs (AMD EPYC).", "a leg of a r²SCAN trajectory in VASP, 11 runs (95 atoms): 3,103 to 6,119 s each on 16 vCPUs (AMD EPYC, Intel Xeon).", "single points in VASP (r²SCAN, r²SCAN+rVV10, PBEsol, RPBE), 2 runs (94 to 95 atoms): 155 to 208 s each on 16 vCPUs (AMD EPYC).", "single points of a free atom or molecule in VASP, in several spin states (r²SCAN, r²SCAN+rVV10, PBEsol, RPBE) (1 atoms): 51 s on 16 vCPUs (AMD EPYC).", "r²SCAN single point in VASP, with Bader's charges by critic2 (95 atoms): 118 s on 16 vCPUs (Intel Xeon).", "single points in VASP (r²SCAN, HSE06), 2 runs (94 to 95 atoms): 263 to 758 s each on 16 vCPUs (AMD EPYC).", "single points of a free atom or molecule in VASP, in several spin states (r²SCAN, HSE06) (1 atoms): 46 s on 16 vCPUs (AMD EPYC)."]}